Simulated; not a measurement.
{"formula": "K2ReCl6", "space_group": "P4/mnc", "property": "band gap", "method": {"name": "HSE06, without phonons or spin–orbit coupling", "program": "dft", "known_error": "In our one test on a magnet of a 4d or 5d metal HSE06's gap was about 2 eV wider than the measured one, and in 44 magnetic insulators of 3d metals it missed by 0.7 eV on average."}, "notes": ["Excitations within a partly filled d shell can absorb light far below this gap.", "Spin–orbit coupling, which is left out, may change this gap.", "The remaining notes are on the crystal's structure and ground state.", "The magnetic orders were compared without spin–orbit coupling, which is strong on Re, and can change which is lowest.", "r²SCAN+rVV10 can choose the wrong magnetic order, or give one to a crystal that really has none."], "structure": {"cell": {"a": 6.819, "c": 9.917}, "sites": [["K", "4d", 0, 0.5, 0.25], ["Re", "2a", 0, 0, 0], ["Cl", "4e", 0, 0, 0.2384], ["Cl", "8h", 0.2125, 0.273, 0]], "relaxed_in": "r²SCAN+rVV10", "starting_structure": "a calculated one from the Open Quantum Materials Database"}, "values": {"band_gap_eV": 2.75, "gap_type": "indirect", "valence_top_at": "A", "conduction_bottom_at": "Z", "least_direct_gap_eV": 2.99, "least_direct_gap_at": "A", "band_gap_with_spin_orbit_eV": null}, "ground_state": {"method": "r²SCAN+rVV10", "program": "dft", "energy_above_hull_meV_per_atom": 0, "band_gap_eV": 1.67, "band_gap_with_spin_orbit_eV": 1.64, "magnetic_order": "antiferromagnetic"}, "notes_on_the_results": {"notes": ["HSE06 with spin–orbit coupling isn't set up here for magnets. The change that the coupling makes in r²SCAN+rVV10 would leave a gap of 2.72 eV, but what it does to this partly filled shell there needn't hold in HSE06."]}, "run_times": {"this_property": ["HSE06 single point with band energies (18 atoms, 3×3×3 k-mesh, bands at 6 k-points, spin-polarised): 54 s on 16 vCPUs (Intel Xeon)."]}}